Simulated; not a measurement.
{"formula": "LaYbO3", "space_group": "Pnma", "property": "infrared spectrum", "method": {"name": "r²SCAN, from the harmonic vibrations at Γ and the Born charges, with those charges from Berry phases, and with the electronic permittivity in HSE06", "program": "dft", "known_error": "In our tests of r²SCAN on 200 measured infrared and Raman lines of 41 crystals, half of the frequencies were within 1.6% and nine in ten within 7%, soft ones worst, but no intensity was compared with a measurement; none of those tests was on a magnet."}, "notes": ["In our tests HSE06's electronic permittivity was 5% below the measured one in MnO, and 7 to 25% below PBEsol+U's in four oxides.", "By symmetry, the optical modes are 7Ag + 5B1g + 7B2g + 5B3g, seen in Raman spectra alone; 9B1u + 7B2u + 9B3u, seen in infrared spectra alone; and 8Au, seen in neither.", "Only a few kinds of bond are examined in naming a mode's motion, so it may also stretch others.", "The lines are at their harmonic, transverse frequencies. Stability away from Γ wasn't calculated. Intensities are areas, averaged over directions and for a mole of the formula as it's written. A relative one has the largest as 100, and is null where symmetry forbids the line. Brackets give the direction of the field that is absorbed. Only the main shares of the kinetic energy are given.", "The values leave out spin–orbit coupling.", "The remaining notes are on the crystal's structure and ground state.", "r²SCAN binds trivalent Yb too weakly, by about 0.6 eV for each Yb atom beyond its usual error, and divalent YbCl₂ by 0.4, in our tests against measurement. It also puts Yb's filled 4f levels too high, which narrows the gap of a compound of divalent Yb or closes it.", "Beside the open 4f shell of trivalent Ce, Eu or Yb, the gap in r²SCAN usually opens at the 4f levels, and was 4 to 8 times too narrow in our tests on five oxides.", "With spin–orbit coupling a gap in r²SCAN is usually too narrow, so it needn't be nearer the real one than the gap without.", "r²SCAN can choose the wrong magnetic order, or give one to a crystal that really has none."], "caution": "Some of these results are doubtful; see the notes after them.", "values": {"infrared_active_lines": 25, "strongest_line_cm-1": 226, "its_intensity_km_per_mol": 710, "total_intensity_km_per_mol": 4535, "highest_polar_longitudinal_frequency_cm-1": 612, "lines": [{"frequency_cm-1": 75, "symmetry": "Au", "relative_intensity": null, "raman_active": false, "kinetic_energy": "Yb 45%, La 33%, O 22%"}, {"frequency_cm-1": 78, "symmetry": "B3u (∥ a)", "relative_intensity": 3, "raman_active": false, "kinetic_energy": "La 52%, Yb 42%"}, {"frequency_cm-1": 83, "symmetry": "B2u (∥ b)", "relative_intensity": 20, "raman_active": false, "kinetic_energy": "Yb 47%, O 41%"}, {"frequency_cm-1": 88, "symmetry": "B1u (∥ c)", "relative_intensity": 2, "raman_active": false, "kinetic_energy": "La 55%, Yb 42%"}, {"frequency_cm-1": 101, "symmetry": "B3g", "relative_intensity": null, "raman_active": true, "kinetic_energy": "La 84%, O 16%"}, {"frequency_cm-1": 103, "symmetry": "Ag", "relative_intensity": null, "raman_active": true, "kinetic_energy": "La 91%"}, {"frequency_cm-1": 106, "symmetry": "Au", "relative_intensity": null, "raman_active": false, "kinetic_energy": "Yb 66%, La 32%"}, {"frequency_cm-1": 110, "symmetry": "Ag", "relative_intensity": null, "raman_active": true, "kinetic_energy": "La 66%, O 34%"}, {"frequency_cm-1": 111, "symmetry": "B2g", "relative_intensity": null, "raman_active": true, "kinetic_energy": "La 98%"}, {"frequency_cm-1": 112, "symmetry": "B1g", "relative_intensity": null, "raman_active": true, "kinetic_energy": "La 55%, O 45%"}, {"frequency_cm-1": 114, "symmetry": "B2u (∥ b)", "relative_intensity": 12, "raman_active": false, "kinetic_energy": "Yb 59%, La 30%"}, {"frequency_cm-1": 119, "symmetry": "Au", "relative_intensity": null, "raman_active": false, "kinetic_energy": "Yb 63%, La 31%"}, {"frequency_cm-1": 127, "symmetry": "B1u (∥ c)", "relative_intensity": 31, "raman_active": false, "kinetic_energy": "La 45%, Yb 32%, O 23%"}, {"frequency_cm-1": 137, "symmetry": "B3u (∥ a)", "relative_intensity": 19, "raman_active": false, "kinetic_energy": "La 53%, Yb 38%"}, {"frequency_cm-1": 143, "symmetry": "B3u (∥ a)", "relative_intensity": 4, "raman_active": false, "kinetic_energy": "Yb 81%, O 16%"}, {"frequency_cm-1": 146, "symmetry": "B2g", "relative_intensity": null, "raman_active": true, "kinetic_energy": "La 97%"}, {"frequency_cm-1": 154, "symmetry": "B1u (∥ c)", "relative_intensity": 5, "raman_active": false, "kinetic_energy": "Yb 91%"}, {"frequency_cm-1": 165, "symmetry": "Au", "relative_intensity": null, "raman_active": false, "kinetic_energy": "Yb 58%, O 42%"}, {"frequency_cm-1": 166, "symmetry": "B2u (∥ b)", "relative_intensity": 20, "raman_active": false, "kinetic_energy": "Yb 77%, O 22%"}, {"frequency_cm-1": 168, "symmetry": "B1g", "relative_intensity": null, "raman_active": true, "kinetic_energy": "O 66%, La 34%"}, {"frequency_cm-1": 179, "symmetry": "Au", "relative_intensity": null, "raman_active": false, "kinetic_energy": "Yb 60%, O 38%"}, {"frequency_cm-1": 198, "symmetry": "B2u (∥ b)", "relative_intensity": 18, "raman_active": false, "kinetic_energy": "Yb 60%, O 25%, La 15%"}, {"frequency_cm-1": 202, "symmetry": "Ag", "relative_intensity": null, "raman_active": true, "kinetic_energy": "O 58%, La 42%"}, {"frequency_cm-1": 202, "symmetry": "B1u (∥ c)", "relative_intensity": 37, "raman_active": false, "kinetic_energy": "O 49%, Yb 36%"}, {"frequency_cm-1": 207, "symmetry": "B3u (∥ a)", "relative_intensity": 13, "raman_active": false, "kinetic_energy": "Yb 41%, O 38%, La 20%"}, {"frequency_cm-1": 219, "symmetry": "B1u (∥ c)", "relative_intensity": 34, "raman_active": false, "kinetic_energy": "Yb 39%, La 35%, O 27%"}, {"frequency_cm-1": 226, "symmetry": "B3u (∥ a)", "relative_intensity": 100, "raman_active": false, "kinetic_energy": "O 69%, Yb 19%"}, {"frequency_cm-1": 242, "symmetry": "B3u (∥ a)", "relative_intensity": 7, "raman_active": false, "kinetic_energy": "O 62%, Yb 20%, La 18%"}, {"frequency_cm-1": 245, "symmetry": "B2g", "relative_intensity": null, "raman_active": true, "kinetic_energy": "O 97%"}, {"frequency_cm-1": 254, "symmetry": "B3g", "relative_intensity": null, "raman_active": true, "kinetic_energy": "O 84%, La 16%"}, {"frequency_cm-1": 264, "symmetry": "Ag", "relative_intensity": null, "raman_active": true, "kinetic_energy": "O 99%"}, {"frequency_cm-1": 294, "symmetry": "B1u (∥ c)", "relative_intensity": 0, "raman_active": false, "kinetic_energy": "O 92%"}, {"frequency_cm-1": 297, "symmetry": "Au", "relative_intensity": null, "raman_active": false, "kinetic_energy": "O 94%"}, {"frequency_cm-1": 299, "symmetry": "B2u (∥ b)", "relative_intensity": 98, "raman_active": false, "kinetic_energy": "O 92%"}, {"frequency_cm-1": 309, "symmetry": "B2g", "relative_intensity": null, "raman_active": true, "kinetic_energy": "O 99%"}, {"frequency_cm-1": 325, "symmetry": "B1u (∥ c)", "relative_intensity": 99, "raman_active": false, "kinetic_energy": "O 94%"}, {"frequency_cm-1": 332, "symmetry": "B1g", "relative_intensity": null, "raman_active": true, "kinetic_energy": "O 93%"}, {"frequency_cm-1": 338, "symmetry": "B3u (∥ a)", "relative_intensity": 20, "raman_active": false, "kinetic_energy": "O 95%"}, {"frequency_cm-1": 361, "symmetry": "Ag", "relative_intensity": null, "raman_active": true, "kinetic_energy": "O 99%"}, {"frequency_cm-1": 375, "symmetry": "B3g", "relative_intensity": null, "raman_active": true, "kinetic_energy": "O 100%"}, {"frequency_cm-1": 381, "symmetry": "B2g", "relative_intensity": null, "raman_active": true, "kinetic_energy": "O 99%"}, {"frequency_cm-1": 398, "symmetry": "Au", "relative_intensity": null, "raman_active": false, "kinetic_energy": "O 97%", "motion": "stretches Yb–O"}, {"frequency_cm-1": 400, "symmetry": "Ag", "relative_intensity": null, "raman_active": true, "kinetic_energy": "O 100%"}, {"frequency_cm-1": 424, "symmetry": "B2u (∥ b)", "relative_intensity": 18, "raman_active": false, "kinetic_energy": "O 99%", "motion": "stretches Yb–O"}, {"frequency_cm-1": 436, "symmetry": "B2u (∥ b)", "relative_intensity": 1, "raman_active": false, "kinetic_energy": "O 97%", "motion": "stretches Yb–O"}, {"frequency_cm-1": 438, "symmetry": "B3g", "relative_intensity": null, "raman_active": true, "kinetic_energy": "O 100%", "motion": "stretches Yb–O"}, {"frequency_cm-1": 438, "symmetry": "B1u (∥ c)", "relative_intensity": 5, "raman_active": false, "kinetic_energy": "O 99%", "motion": "stretches Yb–O"}, {"frequency_cm-1": 445, "symmetry": "B3u (∥ a)", "relative_intensity": 50, "raman_active": false, "kinetic_energy": "O 98%", "motion": "stretches Yb–O"}, {"frequency_cm-1": 452, "symmetry": "Au", "relative_intensity": null, "raman_active": false, "kinetic_energy": "O 98%", "motion": "stretches Yb–O"}, {"frequency_cm-1": 461, "symmetry": "B1g", "relative_intensity": null, "raman_active": true, "kinetic_energy": "O 100%", "motion": "stretches Yb–O"}, {"frequency_cm-1": 465, "symmetry": "B3u (∥ a)", "relative_intensity": 8, "raman_active": false, "kinetic_energy": "O 94%"}, {"frequency_cm-1": 466, "symmetry": "Ag", "relative_intensity": null, "raman_active": true, "kinetic_energy": "O 100%", "motion": "stretches Yb–O"}, {"frequency_cm-1": 482, "symmetry": "B1u (∥ c)", "relative_intensity": 16, "raman_active": false, "kinetic_energy": "O 98%", "motion": "stretches Yb–O"}, {"frequency_cm-1": 486, "symmetry": "B2g", "relative_intensity": null, "raman_active": true, "kinetic_energy": "O 100%"}, {"frequency_cm-1": 559, "symmetry": "B1g", "relative_intensity": null, "raman_active": true, "kinetic_energy": "O 97%", "motion": "stretches Yb–O"}, {"frequency_cm-1": 610, "symmetry": "B2g", "relative_intensity": null, "raman_active": true, "kinetic_energy": "O 100%", "motion": "stretches Yb–O"}, {"frequency_cm-1": 611, "symmetry": "B3g", "relative_intensity": null, "raman_active": true, "kinetic_energy": "O 100%", "motion": "stretches Yb–O"}]}, "structure": {"cell": {"a": 6.016, "b": 8.407, "c": 5.834}, "sites": [["La", "4c", 0.0491, 0.25, 0.4845], ["Yb", "4a", 0, 0, 0], ["O", "4c", 0.4452, 0.25, 0.6224], ["O", "8d", 0.1975, 0.5658, 0.6967]], "relaxed_in": "r²SCAN", "starting_structure": "a calculated one from the Materials Project"}, "ground_state": {"method": "r²SCAN", "program": "dft", "energy_above_hull_meV_per_atom": 0, "magnetic_order": "ferromagnetic", "kind_of_order_is_decided_in_this_method": false}, "notes_on_the_results": {"notes": ["The second strongest line, at 325 cm⁻¹, is 99% as strong as the strongest, so a small error could make them change places.", "The Born charges, as means over directions and each element's atoms, are 4.17 for La, 3.75 for Yb and −2.64 for O. A line's dipole needn't follow from the mean Born charges, since their principal values run from −3.14 to −2.03 for O.", "The remaining notes are on the crystal's structure and ground state.", "The magnetic order is undecided, since the lowest states are too close to rank with confidence.", "The gap depends on the order: in r²SCAN and on the same k-points, another state, with opposed spins and no net moment, has a gap that is 0.10 eV wider."]}, "run_times": {"this_property": ["r²SCAN finite-difference Γ-point phonons with their ground state (20 atoms, 144 k-points, spin-polarised): 61 min on 16 vCPUs (Intel Xeon).", "r²SCAN single point with Berry-phase polarisation, 16 runs (20 atoms, 210 k-points, spin-polarised): 11 to 35 min each on 16 vCPUs (Intel Xeon), summing to 4.5 h.", "r²SCAN single point with Berry-phase polarisation, 2 runs (20 atoms, 210 k-points, spin-polarised): 9.9 to 11 min each on 32 vCPUs (Intel Xeon).", "HSE06 single point (20 atoms, 36 k-points, spin-polarised): 21 min on 16 vCPUs (Intel Xeon).", "HSE06 DFPT permittivity and Born charges with their ground state, with its SCF unconverged (20 atoms, 36 k-points, spin-polarised): 2.4 min on 32 vCPUs (Intel Xeon).", "HSE06 DFPT permittivity and Born charges with their ground state (20 atoms, 36 k-points, spin-polarised): 61 min on 32 vCPUs (Intel Xeon).", "Together these used 139 vCPU-hours."]}}